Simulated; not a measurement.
{"formula": "MnCr2IrO8", "space_group": "Cmmm", "property": "band gap", "method": {"name": "HSE06, without phonons or spin–orbit coupling", "program": "dft", "known_error": "In our tests HSE06 and r²SCAN disagreed on which magnets are half-metals, as on Co₂MnSi and Co₂FeSi, and we have no test of one spin's gap against measurement."}, "notes": ["HSE06 exaggerates a metal's splitting of the spins, and can make a half-metal of one that really has no such gap, or no moments.", "The calculation keeps the crystal's symmetry, so it could miss a gap that needs orbitals or charges to order, or atoms to pair.", "Spin–orbit coupling, which is left out, can open a gap in a partly filled 4d or 5d shell.", "An atomic sphere holds only a third to three quarters of a 4d or 5d ion's spin.", "The remaining notes are on the crystal's structure and ground state.", "The magnetic orders were compared without spin–orbit coupling, which is strong on Ir, and can change which is lowest.", "r²SCAN+U can choose the wrong magnetic order, or give one to a crystal that really has none."], "caution": "The crystal's structure or ground state is in some doubt; see the notes after the results.", "values": {"band_gap_eV": 0.0, "gap_of_one_spin_eV": 3.03, "sizes_of_the_largest_moments_within_atomic_spheres_μB": {"Mn": 2.71, "Cr": 2.07, "Ir": 0.73, "O": 0.15}}, "structure": {"cell": {"a": 6.286, "b": 6.317, "c": 5.942}, "sites": [["Mn", "2a", 0, 0, 0], ["Cr", "4l", 0, 0.5, 0.2454], ["Ir", "2d", 0, 0, 0.5], ["O", "4g", 0.3035, 0, 0], ["O", "4h", 0.3072, 0, 0.5], ["O", "8n", 0, 0.1948, 0.2434]], "relaxed_in": "r²SCAN+U (U = 1.7 eV on Mn and 1 eV on Cr)", "starting_structure": "a calculated one from the Alexandria database"}, "ground_state": {"method": "r²SCAN+U", "program": "dft", "energy_above_hull_meV_per_atom": 5, "band_gap_eV": 0.0, "band_gap_with_spin_orbit_eV": 0.0, "magnetic_order": "ferrimagnetic", "kind_of_order_is_decided_in_this_method": false}, "notes_on_the_results": {"notes": ["It is a half-metal in HSE06: the minority spin has a gap of 3.03 eV, with the Fermi level about 0.7 eV above the gap's lower edge.", "In r²SCAN+U it isn't a half-metal.", "The remaining notes are on the crystal's structure and ground state.", "The magnetic order is undecided, since the lowest states are too close to rank with confidence.", "The crystal comes out as a metal with its U, which suits insulators: a U favours moments, and an order of charges or orbitals that would open a gap can be missed."]}, "run_times": {"this_property": ["HSE06 single point with band energies, 2 runs (12 atoms, 180 k-points, bands at 14 k-points, spin-polarised): 57 to 62 s each on 16 vCPUs (AMD EPYC).", "PBEsol+U single point, 8 runs (12 atoms, 32 k-points, spin-polarised): 4 to 9 s each on 4 vCPUs (AMD EPYC), summing to 49 s.", "PBEsol+U search for the lowest filling of the orbitals (12 atoms, 32 k-points, spin-polarised, light settings): 5 s on 4 vCPUs (AMD EPYC).", "Together these used 35 vCPU-minutes."]}}